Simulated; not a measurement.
{"property": "binding of a point defect to a dislocation", "host": "GaN", "host_structure": "wurtzite", "dislocation": "threading screw (c-type) dislocation", "burgers_vector": "[0001], 5.18 Å long", "line": "[0001]", "form": "a bonding that the learned potential proposed", "defect": "Sn in place of Ga", "series": ["Substitutes for Ga, and its vacancy, at the threading screw (c-type) dislocation in GaN, by defect", "Sn in place of Ga at the dislocations of GaN, by dislocation"], "definition": "The defect's energy in the perfect crystal less that at its best place found at the core, each over the same cell without it, so that a positive value means attraction. The defect is defined by the atoms added and removed, and may take any shape. The main value has the Fermi level at the middle of each method's own gap, and on each side the charge that HSE06 makes stable there, among those found. The cores' own bands keep their filling.", "cell": "A periodic cell of 672 atoms, 10.4 Å long along the line, has two straight dislocations of opposite sign. Each lies 18 Å from the nearest other, and the cell was strained to cancel its mean stress, except along the line. One dislocation takes the defect.", "method": "Plane-wave PAW DFT in our DFT code, at 0 K, with no vibrations or spin–orbit coupling. Every run has a cutoff of 330 eV (the middle of its fade, and below the program's default for many elements) and Gaussian smearing of 0.01 eV. r²SCAN relaxed the structures, at its own lattice. The values in HSE06 and a dielectric-dependent r²SCAN hybrid (18.4% exact exchange, which is 1/ε∞ in r²SCAN) are single points on those. Each supercell's energy follows our DFT code's search for lower electronic states, magnetic ones included. The reference is a perfect supercell of 672 atoms with the same length along the line. Forces are under 0.02 eV/Å, at the k-point (¼, ¼, ¼). Charged cells have Kumagai and Oba's correction, with r²SCAN's static permittivity (a mean of 9.9), and the two cells are aligned by the potential at the atoms farthest from the cores. A charge counts only where our own test finds its carriers bound to the defect, and not spread through the cell or along a core. A carrier that only a hybrid's own relaxation would trap is missed.", "search": "At the core the learned potential PET-MAD made 62 relaxations, from unlike sites and from random leaps. At each charge of the main search another learned potential relaxed 41 starts. DFT relaxed 35 structures: the lowest of those and some sites picked for their strain or bonding, and at other charges its own lowest and some with a bond opened. The perfect crystal was searched likewise, with 3 in DFT.", "known_errors": "This kind of calculation missed its small check against measurements. In Si, r²SCAN binds neutral O 44% and neutral B 90% more strongly than measured, and neutral Au 53% more weakly, though measurements average over sites. A weaker check of sites, mostly against images of nitride alloys, passed with 9 of 10: in eight cases in GaN, AlN and diamond (four from one experiment) r²SCAN puts the solute on the observed side of the core, as its size alone would, and in GaN it picks the dislocation that gathers more Al, but not the one that gathers more Mg. Binding energies in other hosts, and the charge levels, are unchecked. In 15 repeats, a cell with 1.8 times the atoms changed r²SCAN's binding by 0.025 eV (3%) on average, and by up to 0.08 eV (20%) for a charged dopant in GaAs. In 5, a longer line changed it by 0.016 eV (1%) on average. In 29 random cases, two searches from different seeds, one twice as wide and neither with exchanges of atoms, gave main values within 0.05 eV in 25. For a vacancy and an interstitial in SiC they differed by 0.6 and 0.7 eV (19 and 66%). In 6 cases the energy at some charge differed by over 0.1 eV, so the other charges and the levels are less sure. On 67 bindings in 14 semiconductors, r²SCAN in VASP differed by 0.024 eV (2%) on average, and at most by 0.18 eV (43%), for Cu in InP. That leaves out five in which VASP ended in another spin state, and those in which it gave no value. In 58 tests of r²SCAN, PBEsol and RPBE on small cells, these settings gave forces within 0.5% of those at 600 eV with the default cores.", "charge": {"at_the_core": 1, "in_the_perfect_crystal": 1}, "binding_energy_eV": {"r²SCAN": 0.6, "HSE06": 0.5, "dielectric-dependent r²SCAN hybrid": 0.5}, "agreement": "All find attraction. They span 0.10 eV, or 19% of their mean size.", "by_charge": {"+2": {"r²SCAN at the core": "leaves holes in a band", "r²SCAN in the perfect crystal": "not calculated"}, "+1": {"r²SCAN at the core": "4 N at 2.08–2.16 Å, 0.0 μB", "r²SCAN in the perfect crystal": "4 N at 2.04–2.05 Å, 0.0 μB", "binding_eV": {"r²SCAN": 0.6, "HSE06": 0.5}}, "0": {"r²SCAN at the core": "4 N + 1 Ga at 2.13–2.63 Å, 1.0 μB", "r²SCAN in the perfect crystal": "leaves electrons in a band"}, "−1": {"r²SCAN at the core": "4 N + 1 Ga at 2.17–2.50 Å, 0.0 μB", "r²SCAN in the perfect crystal": "leaves electrons in a band"}, "−2": {"r²SCAN at the core": "4 N + 1 Ga at 2.14–2.50 Å, 1.0 μB, but not stable while the clean core is neutral, so the core itself may hold these carriers", "r²SCAN in the perfect crystal": "not calculated"}, "−3": {"r²SCAN at the core": "4 N + 1 Ga at 2.11–2.51 Å, 0.0 μB, but not stable while the clean core is neutral, so the core itself may hold these carriers", "r²SCAN in the perfect crystal": "not calculated"}}, "charge_levels": {"about": "Transitions between the charges that count, in eV above the perfect crystal's valence edge, so with no shallow, hydrogen-like ones. HSE06 has only the charges that r²SCAN makes stable, or nearly so, in or near its gap, at the core or in the crystal. The core's are given only within the window in which the clean core stays neutral, as judged by the clean array's bands and by opening a bond to trap two carriers, with like trials of one.", "r²SCAN": {"crystal's_gap": 2.37, "in_the_perfect_crystal": "none found", "window": [1.02, 2.25], "at_the_core": {"+1/−1": 1.97}, "binding_eV_with_the_Fermi_level_at_the_window's_ends": [0.6, 1.17]}, "HSE06": {"crystal's_gap": 3.21, "in_the_perfect_crystal": "none found", "window": [1.36, 3.07], "at_the_core": {"+1/−1": 2.49}, "binding_eV_with_the_Fermi_level_at_the_window's_ends": [0.5, 1.65]}}, "by_place": {"about": "r²SCAN's binding at each unlike place that it relaxed, with the charge +1 there and in the perfect crystal.", "columns": ["x from the core's middle (Å)", "y", "the clean site's volume (% over the crystal's)", "nearest atoms", "binding (eV)"], "rows": [[0.2, -2.3, 4.3, "4 N at 2.08–2.16 Å", 0.6], [0.2, -0.9, 9.0, "3 N + 1 Ga at 2.05–2.41 Å", 0.45], [1.8, 1.9, 2.4, "4 N at 2.06–2.16 Å", 0.33], [-10.8, -8.9, 0.0, "4 N at 2.04–2.06 Å", 0.03, "between the dislocations"], [1.9, -3.5, -3.5, "4 N at 2.01–2.04 Å", -0.05], [1.8, 0.3, -2.9, "4 N at 2.02–2.15 Å", -0.06], [1.8, 1.8, 2.4, "4 N at 2.08–2.20 Å", -0.08]]}, "structures_in_r²SCAN": {"about": "Of the main states. Atoms are given in Å from the guest, with z along the line, and at the core y normal to {1-100}. The crystal's nearest neighbours are 1.95 Å apart. A Löwdin charge depends on its basis, and suits only a comparison of the two places.", "clean_core": {"period_ang": 5.18, "in_5.18_ang_of_line": {"rings_of_3_4_5_or_7_atoms": {"4": 2, "7": 12}, "atoms_without_their_four_usual_neighbours": {"Ga bonded to 1 Ga and 3 N": 2, "N bonded to 3 Ga and 1 N": 2}}, "shortest_and_longest_bonds_ang": {"Ga–N": [1.88, 2.18], "Ga–Ga": [2.25, 2.25], "N–N": [1.48, 1.48]}, "least_and_greatest_bond_angle_deg": [73, 135]}, "at_the_core": {"ang_from_the_core's_middle": 2.3, "clean_site's_Voronoi_volume_percent_over_the_crystal's": 4.3, "clean_site's_neighbours": {"N": 4}, "electron's_potential_energy_at_the_clean_site_over_the_far_atoms'_eV": -0.21, "nearest_atoms": "4 N at 2.08–2.16 Å", "ang_off_its_site": 0.15, "host_atoms_that_moved_over_0.3_bonds": 0, "Lowdin_charge_e": 1.34, "moment_added_to_the_cell_muB": 0.0, "charge_correction_eV": 0.05, "atoms": ["Sn 0.00 0.00 0.00", "N 1.74 -1.11 -0.29", "N 0.23 -0.33 2.08", "N -0.24 1.97 0.76", "N -1.55 -1.13 -0.98", "Ga 0.02 1.39 -2.46", "N -1.48 2.55 0.34", "Ga -1.52 -1.13 2.31", "Ga 1.72 -1.23 -2.24", "N 0.22 -0.40 -3.11", "Ga 0.03 1.43 2.82", "N -3.05 -0.20 1.17", "Ga -3.20 -0.13 -0.81", "Ga 3.24 -0.18 0.75", "Ga -1.58 -2.94 -0.23", "Ga 1.63 -2.97 0.27", "Ga 1.69 2.69 1.33"]}, "in_the_perfect_crystal": {"nearest_atoms": "4 N at 2.04–2.05 Å", "ang_off_its_site": 0.0, "host_atoms_that_moved_over_0.3_bonds": 0, "Lowdin_charge_e": 1.46, "moment_added_to_the_cell_muB": 0.0, "charge_correction_eV": 0.06, "atoms": ["Sn 0.00 0.00 0.00", "N -1.67 -0.97 -0.66", "N 0.00 1.93 -0.66", "N 1.67 -0.97 -0.66", "N 0.00 0.00 2.05", "N 0.00 0.00 -3.19", "Ga 1.62 -0.94 -2.63", "Ga -1.62 -0.94 -2.63", "Ga 0.00 1.87 -2.63", "Ga -1.63 -0.94 2.64", "Ga 0.00 1.88 2.64", "Ga 1.63 -0.94 2.64", "Ga -1.63 2.81 0.02", "Ga -3.25 0.01 0.02", "Ga 3.25 0.01 0.02", "Ga 1.63 2.81 0.02", "Ga 1.62 -2.81 0.02", "Ga -1.62 -2.82 0.02"]}}, "run_times": ["r²SCAN relaxation of the host alone in the dipole's cell, with a search for lower electronic states, in our DFT code (672 atoms): 733 s on 32 vCPUs (AMD EPYC).", "a search of a defect's sites and shapes, with the learned potential PET-MAD, 2 runs (672 atoms): 182 to 344 s each on 16 vCPUs (AMD EPYC, Intel Xeon).", "r²SCAN relaxation of the defect in the dipole's cell, with a search for lower electronic states, in our DFT code, 20 runs (672 atoms): 746 to 5,105 s each on 32 vCPUs (AMD EPYC, Intel Xeon).", "relaxations with a learned potential, and not DFT, 9 runs (672 atoms): 5 to 24 s each on one shared H100.", "r²SCAN relaxation of the defect in the dipole's cell, with a search for lower electronic states, in our DFT code, 15 runs (672 atoms): 42 to 203 s each on one H100.", "r²SCAN relaxation of the host after the guest has left, in the dipole's cell, with a search for lower electronic states, in our DFT code, 2 runs (672 atoms): 45 to 49 s each on one H100.", "r²SCAN relaxation of the host after the guest has left, in the dipole's cell, with a search for lower electronic states, in our DFT code, 2 runs (672 atoms): 953 to 1,353 s each on 32 vCPUs (AMD EPYC, Intel Xeon).", "HSE06 single point of the defect in the dipole's cell, with a search for lower electronic states, in our DFT code, 4 runs (672 atoms): 84 to 88 s each on one H100.", "HSE06 single point of the host alone in the dipole's cell, with a search for lower electronic states, in our DFT code (672 atoms): 83 s on one H200.", "r²SCAN relaxation of carriers that the clean core traps, in the dipole's cell, with a search for lower electronic states, in our DFT code, 8 runs (672 atoms): 875 to 9,835 s each on 32 vCPUs (AMD EPYC, AMD EPYC 9755, Intel Xeon).", "HSE06 single point of carriers that the clean core traps, in the dipole's cell, with a search for lower electronic states, in our DFT code (672 atoms): 83 s on one H200.", "HSE06 single point of carriers that the clean core traps, in the dipole's cell, with a search for lower electronic states, in our DFT code, which lacked memory, which ended unfinished, 2 runs: 1,740 to 2,451 s each on 60 vCPUs (AMD EPYC).", "HSE06 single point of carriers that the clean core traps, in the dipole's cell, with a search for lower electronic states, in our DFT code, 2 runs (672 atoms): 4,085 to 4,305 s each on 32 vCPUs (Intel Xeon).", "dielectric-dependent r²SCAN hybrid single point of the defect in the dipole's cell, with a search for lower electronic states, in our DFT code (672 atoms): 112 s on one H100.", "dielectric-dependent r²SCAN hybrid single point of the host alone in the dipole's cell, with a search for lower electronic states, in our DFT code (672 atoms): 111 s on one H100.", "r²SCAN relaxation of the host alone in the perfect supercell, with a search for lower electronic states, in our DFT code (672 atoms): 531 s on 32 vCPUs (AMD EPYC).", "r²SCAN relaxation of the defect in the perfect supercell, with a search for lower electronic states, in our DFT code, 3 runs (672 atoms): 1,027 to 3,079 s each on 32 vCPUs (AMD EPYC).", "HSE06 single point of the defect in the perfect supercell, with a search for lower electronic states, in our DFT code (672 atoms): 77 s on one H200.", "HSE06 single point of the host alone in the perfect supercell, with a search for lower electronic states, in our DFT code (672 atoms): 81 s on one H100.", "dielectric-dependent r²SCAN hybrid single point of the defect in the perfect supercell, with a search for lower electronic states, in our DFT code (672 atoms): 108 s on one H200.", "dielectric-dependent r²SCAN hybrid single point of the host alone in the perfect supercell, with a search for lower electronic states, in our DFT code (672 atoms): 99 s on one H200."]}